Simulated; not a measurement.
{"formula": "InBr3", "space_group": "R-3", "property": "effective masses", "method": {"name": "r²SCAN+rVV10 without spin–orbit coupling or phonons, as the bare bands' conductivity masses, averaged over each edge's carriers at 300 K", "program": "The DFT code and BoltzTraP2 26.3.1", "known_error": "We have no test on bands as narrow as its holes', whose masses depend strongly on the functional, and whose real carriers often hop as small polarons, while in our tests the electrons' masses of 12 semiconductors were 8% off HSE06's."}, "notes": ["A carrier's mass is the harmonic mean over directions.", "The distance to the next band is the least at one k-point, among the states within 0.1 eV of the edge.", "Spin–orbit coupling on its heavy atoms can change the masses markedly.", "Coordinates of k are in the reciprocal axes of the conventional cell.", "The remaining notes are on the crystal's structure and ground state.", "The gap of a halide in r²SCAN+rVV10 is typically 25 to 35% too narrow, by our tests."], "values": {"electron_mass_mₑ": 0.43, "electron_masses_by_direction_mₑ": {"in the ab plane": 0.42, "along c": 0.44}, "electron_density_of_states_mass_mₑ": 0.41, "effective_density_of_conduction_states_at_300_K_per_cm3": 6.5e+18, "conduction_bottom_at": "Γ", "distance_to_the_next_conduction_band_eV": 0.55, "hole_mass_mₑ": 3.0, "hole_masses_by_direction_mₑ": {"in the ab plane": 2.6, "along c": 4.3}, "hole_density_of_states_mass_mₑ": 10, "effective_density_of_valence_states_at_300_K_per_cm3": 8.3e+20, "valence_top_at": "near k = (0.3, −0.15, 0.19)", "distance_to_the_next_valence_band_eV": 0.0}, "structure": {"cell": {"a": 6.721, "c": 18.9}, "sites": [["In", "6c", 0, 0, 0.1662], ["Br", "18f", 0.0011, 0.3467, 0.418]], "relaxed_in": "r²SCAN+rVV10", "starting_structure": "a calculated one from the Open Quantum Materials Database"}, "ground_state": {"method": "r²SCAN+rVV10", "program": "dft", "energy_above_hull_meV_per_atom": 0, "magnetic_order": "none"}, "run_times": {"this_property": ["r²SCAN+rVV10 single point with band energies, 2 runs (8 atoms, 50 k-points): 7 s (bands at 1 k-point) and 12 s (bands at 40 k-points) on 4 vCPUs (Intel Xeon).", "r²SCAN+rVV10 single point with band energies, 5 runs (8 atoms, 50 k-points): from 5 s (bands at 71 k-points) to 13 s (bands at 320 k-points) on 16 vCPUs (Intel Xeon), summing to 49 s.", "BoltzTraP2, band interpolation and Boltzmann transport (8 atoms, 8 bands, 614 irreducible k-points): 28 s on 4 vCPUs (AMD EPYC).", "Together these used 16 vCPU-minutes."]}}